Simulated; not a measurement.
{"formula": "PtS6Br2", "space_group": "P-1", "property": "refractive index and optical absorption", "method": {"name": "r²SCAN+rVV10 by independent particles, moved to HSE06's gap, without excitons, local fields, phonons or spin–orbit coupling", "program": "dft", "known_error": "In our tests on 54 crystals with direct gaps over 1.2 eV, it missed the refractive index measured below the gap by 3% on average, while Abbe numbers were about a quarter too high, and absorption near the edge was often only half the measured."}, "notes": ["Local fields would lower the index and the absorption most for light polarised perpendicular to its chains. If p, d or f levels of Pt form a band edge, spin–orbit coupling mixes them, which can brighten a weak or forbidden transition, though not one that parity forbids, and can shrink the spread between polarisations.", "The onsets share the error of HSE06's gap. In our tests on nine compounds of Pd, Pt or Ir without moments, none an oxide, fluoride or chloride, HSE06 missed the measured gap by 0.3 eV on average, either way.", "Coordinates of k are in the reciprocal axes of the conventional cell.", "The remaining notes are on the crystal's structure and ground state.", "In our tests on compounds of Rh, Ir, Pd, Pt or Au with oxygen or a halogen, the gap in r²SCAN+rVV10 was typically 30 to 50% narrower than HSE06's, which may itself be too wide."], "structure": {"cell": {"a": 4.337, "b": 7.234, "c": 7.756, "alpha": 63.79, "beta": 84.78, "gamma": 81.59}, "sites": [["Pt", "1a", 0, 0, 0], ["S", "2i", 0.0544, 0.513, 0.737], ["S", "2i", 0.1418, 0.2343, 0.4912], ["S", "2i", 0.1415, 0.7299, 0.2847], ["Br", "2i", 0.3933, 0.823, 0.858]], "relaxed_in": "r²SCAN+rVV10", "starting_structure": "a calculated one from the Open Quantum Materials Database"}, "values": {"refractive_index_at_long_wavelengths": 2.49, "electronic_permittivity": 6.18, "refractive_index_at_589_nm": 2.67, "refractive_index_at_589_nm_by_polarisation": {"at 3° from a": 2.31, "at 24° from c": 2.77, "at 49° from b": 2.91}, "birefringence_at_long_wavelengths": 0.526, "birefringence_at_589_nm": 0.598, "abbe_number": null, "onset_of_direct_absorption_at_1_per_μm_eV": 2.72, "onset_above_band_gap_eV": 0.32, "onset_of_direct_absorption_at_10_per_μm_eV": 3.18, "direct_absorption_at_589_nm_per_μm": 0, "efficiency_of_an_ideal_solar_cell_0.5_μm_thick_by_direct_absorption_percent": 8.2}, "ground_state": {"method": "r²SCAN+rVV10", "program": "dft", "energy_above_hull_meV_per_atom": 51, "magnetic_order": "none"}, "notes_on_the_results": {"notes": ["Every transition is moved up by 0.84 eV, which makes the least direct gap 2.40 eV, as in HSE06. That is also its band gap.", "The transition across r²SCAN+rVV10's least direct gap, at the zone-boundary point k = (0.5, 0.5, 0.5), is forbidden or nearly so: its Kane energy 2|p|²/m is under 0.01 eV. The first transition at that point whose mean Kane energy is 1 eV or more lies 0.95 eV higher.", "Direct absorption that is under 1 per μm, but can still matter in a thick piece, begins at the least direct gap of 2.40 eV.", "Some polarisation reaches 1 per μm at 2.63 eV, and at 2.91 eV all of them do, a spread of 0.28 eV. The first polarisation lies at 35° from c and the last at 38° from c, 72° apart.", "Up to 9 eV, the mean ε₂, smoothed by 0.1 eV, has peaks of 11 at 5.1 eV and 4.2 at 7.7 eV.", "The mean index rises by 0.2060 from 656 to 486 nm, for an Abbe number of 8.1, which doesn't count, since the crystal absorbs at or near those wavelengths.", "Sunlight (AM1.5G) offers 7.5 mA/cm² above the band gap of 2.40 eV, of which a film 500 nm thick on a mirror, with no reflection at its front, absorbs 4.3. With only the radiative loss of a perfect absorber with that gap, a film's efficiency would be 8.2%."]}, "run_times": {"this_property": ["HSE06 single point with band energies (9 atoms, 48 k-points, bands at 5 k-points): 11 s on 16 vCPUs (AMD EPYC).", "r²SCAN+rVV10 single point with independent-particle optics (9 atoms, 84 k-points, 80 bands, k·p interpolation between the k-points): 2.2 min on 4 vCPUs (Intel Xeon).", "r²SCAN+rVV10 single point with independent-particle optics (9 atoms, 84 k-points, 1 k-point for the optics, 21 empty bands): 61 s on 4 vCPUs (Intel Xeon).", "Together these used 16 vCPU-minutes."]}}